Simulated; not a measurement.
{"formula": "YScTe3", "space_group": "P2_1/m", "property": "effective masses", "method": {"name": "r²SCAN+rVV10 without spin–orbit coupling or phonons, as the bare bands' conductivity masses, averaged over each edge's carriers at 300 K", "program": "The DFT code and BoltzTraP2 26.3.1", "known_error": "In our tests against HSE06 with spin–orbit coupling, r²SCAN's mean masses were 8% off for the electrons of 12 semiconductors and 13% off for the holes of nine, which were mostly too light."}, "notes": ["A carrier's mass is the harmonic mean over directions.", "The distance to the next band is the least at one k-point, among the states within 0.1 eV of the edge.", "Spin–orbit coupling on its heavy atoms can change the masses markedly.", "Coordinates of k are in the reciprocal axes of the conventional cell.", "The remaining notes are on the crystal's structure and ground state.", "Without spin–orbit coupling, a narrow gap in r²SCAN+rVV10 of a compound of Sb, Te, Hg or Tl can be too wide as well as too narrow.", "With spin–orbit coupling a gap in r²SCAN+rVV10 is usually too narrow, so it needn't be nearer the real one than the gap without."], "caution": "Some of these results are doubtful; see the notes after them.", "structure": {"cell": {"a": 7.252, "b": 4.233, "c": 10.797, "beta": 101.26}, "sites": [["Y", "2e", 0.1396, 0.25, 0.1485], ["Sc", "2e", 0.2701, 0.25, 0.5111], ["Te", "2e", 0.5319, 0.25, 0.3365], ["Te", "2e", 0.7403, 0.25, 0.0103], ["Te", "2e", 0.9571, 0.25, 0.6504]], "relaxed_in": "r²SCAN+rVV10", "starting_structure": "a calculated one from the Alexandria database"}, "values": {"electron_mass_mₑ": 0.77, "electron_masses_by_direction_mₑ": {"along b": 0.44, "along a": 0.69, "normal to the ab plane": 5.7}, "electron_density_of_states_mass_mₑ": 2.8, "effective_density_of_conduction_states_at_300_K_per_cm3": 1.2e+20, "conduction_bottom_at": "near k = (0.11, 0, 0.21)", "distance_to_the_next_conduction_band_eV": 0.0, "hole_mass_mₑ": 0.47, "hole_masses_by_direction_mₑ": {"at 7° from a": 0.26, "along b": 0.73, "at 7° from the normal to the ab plane": 0.86}, "hole_density_of_states_mass_mₑ": 0.54, "effective_density_of_valence_states_at_300_K_per_cm3": 1e+19, "valence_top_at": "Γ", "distance_to_the_next_valence_band_eV": 0.03}, "ground_state": {"method": "r²SCAN+rVV10", "program": "dft", "energy_above_hull_meV_per_atom": 42, "magnetic_order": "none"}, "notes_on_the_results": {"notes": ["HSE06 puts the conduction bottom at Γ, so the electrons' masses may differ from these."]}, "run_times": {"this_property": ["r²SCAN+rVV10 single point with band energies, 6 runs (10 atoms, 72 k-points): from 9 s (bands at 52 k-points) to 28 s (bands at 320 k-points) on 16 vCPUs (AMD EPYC), summing to 2.3 min.", "r²SCAN+rVV10 single point with band energies (10 atoms, 72 k-points, bands at 1 k-point): 14 s on 4 vCPUs (AMD EPYC).", "BoltzTraP2, band interpolation and Boltzmann transport (10 atoms, 5 bands, 808 irreducible k-points): 27 s on 4 vCPUs (AMD EPYC).", "Together these used 40 vCPU-minutes."]}}